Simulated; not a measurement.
{"formula": "Cs2YPaSe4", "space_group": "P2/m", "property": "relaxed structure and formation energy", "method": {"name": "r²SCAN+rVV10", "program": "dft", "known_error": "On compounds of Pa to Cm in our tests, with or without rVV10, it missed over 50 measured formation enthalpies by 0.07 to 0.08 eV per atom and 147 volumes by 2.2% on average. Its competing phases and elements may have used any of our builds. Put on one zero, their energies agreed within 0.13 meV per atom in nine of ten, but about one magnetic run in fifty ended in another state."}, "notes": ["A learned potential took the relaxation's first steps, and DFT finished it. No distortion of lower symmetry was looked for, except any that an order of spins or orbitals brings, so the crystal may be unstable against one.", "The values with spin–orbit coupling rest on a further run, with no atom moved and the spins started along c. All the others leave it out. With Pa to Cm we haven't tested the coupling's effect on the formation energy against measurement, and it can differ much between functionals and between programs.", "The hull is built from a list of measured and predicted phases of these elements, in the same method. Most of those were relaxed by a learned potential and then loosely by DFT, which in a few left the potential's cell as it was.", "In our tests the cohesive energies of 22 transition metals missed by 0.4 eV per atom on average, and a compound carries its elements' errors in proportion.", "In our tests the cohesive energies of Th to Cm missed by up to 1 eV per atom.", "The states at the Fermi level are averaged over about 0.1 eV.", "A label such as Cs1 counts that element's sites, in the structure's order.", "The formation energy is relative to bcc Cs, hcp Y (ferromagnetic in r²SCAN+rVV10, unlike the real metal; the moments lower that metal by about 40 meV per Y atom), tetragonal Pa and trigonal Se.", "Our list of phases has no other structure of this formula, so none was compared.", "Few compounds of Pa have been made, so a missing competing phase is likelier than usual.", "A partly filled 5f shell has several states in r²SCAN, and a calculation can end in one that is up to 0.1 eV per atom above the lowest, with another gap and another ranking of the magnetic orders.", "The moments on protactinium are the spins alone, without the orbital moment, which opposes the spin and is usually as large or larger. The real moments on protactinium, and their order, may be quite different, or they may vanish.", "Protactinium has no stable isotope, so this crystal is radioactive.", "r²SCAN puts the filled 5f levels of protactinium too high and the empty ones too low, which can close a gap.", "r²SCAN+rVV10 can give a metal moments that are too large, or that the real one lacks, and can choose the wrong order."], "values": {"formation_energy_eV_per_atom": -1.786, "energy_above_hull_meV_per_atom": 16, "cohesive_energy_eV_per_atom": 4.73, "band_gap_eV": 0.0, "states_at_fermi_level_per_eV_per_atom": 0.5, "unenhanced_sommerfeld_coefficient_mJ_per_K2_per_mol_of_atoms": 1.17, "density_g_per_cm3": 5.77, "volume_Å3_per_atom": 32.45, "magnetic_order": "antiferromagnetic", "kind_of_order_is_decided_in_this_method": true, "net_moment_μB_per_formula_unit": 0.0, "formation_energy_with_spin_orbit_eV_per_atom": -1.781, "band_gap_with_spin_orbit_eV": 0.0, "dimensions_of_bonding": 3, "is_polar": false, "nearest_neighbours_Å": {"Y–Se": 2.9, "Pa–Se": 2.93, "Cs–Se": 3.54}, "neighbours": {"Cs1": "6 Se (4 at 3.54 and 2 at 3.56 Å)", "Cs2": "6 Se at 3.58 Å", "Y": "6 Se at 2.90 Å [YSe₆ octahedron, angles 87 to 93°]", "Pa": "6 Se at 2.93 Å [PaSe₆ octahedron, angles 86 to 94°]", "Se1": "2 Y at 2.90 Å, 1 Pa at 2.93 Å and 3 Cs (1 at 3.56 and 2 at 3.58 Å)", "Se2": "1 Y at 2.90 Å, 2 Pa at 2.93 Å and 3 Cs (2 at 3.54 and 1 at 3.58 Å)"}, "lowest_mixture_of_other_formulas": [{"formula": "CsYSe2", "space_group": "R-3m", "share_of_atoms": 0.5, "formation_energy_eV_per_atom": -2.045, "structure_is_by_analogy": true}, {"formula": "Cs2PaSe3", "space_group": "C2/m", "share_of_atoms": 0.3, "formation_energy_eV_per_atom": -1.623, "structure_is_by_analogy": true}, {"formula": "CsPa3Se4", "space_group": "P6_3/mmc", "share_of_atoms": 0.2, "formation_energy_eV_per_atom": -1.463, "structure_is_by_analogy": true}], "energy_above_that_mixture_meV_per_atom": 16}, "structure": {"cell": {"a": 7.363, "b": 4.218, "c": 8.705, "beta": 106.18}, "sites": [["Cs", "1a", 0, 0, 0], ["Cs", "1e", 0.5, 0.5, 0], ["Y", "1f", 0, 0.5, 0.5], ["Pa", "1g", 0.5, 0, 0.5], ["Se", "2m", 0.2264, 0, 0.6885], ["Se", "2n", 0.2652, 0.5, 0.3086]], "relaxed_in": "r²SCAN+rVV10", "before_relaxation": {"source": "a calculated one from the Alexandria database", "space_group": "P2/m", "cell": {"a": 7.383, "b": 4.237, "c": 8.792, "beta": 106.04}, "sites": [["Cs", "1a", 0, 0, 0], ["Cs", "1e", 0.5, 0.5, 0], ["Y", "1f", 0, 0.5, 0.5], ["Pa", "1g", 0.5, 0, 0.5], ["Se", "2m", 0.23, 0, 0.6874], ["Se", "2n", 0.2693, 0.5, 0.3105]]}}, "notes_on_the_results": {"notes": ["Through its 6 Se, Y shares edges with 2 Y and 4 Pa. Through its 6 Se, Pa shares edges with 4 Y and 2 Pa. That count leaves out Cs."]}, "run_times": {"relaxation_and_ground_state": ["The learned potential PET-MAD, first guess at the structure, which DFT may not use (8 atoms): 14 s on 4 vCPUs (AMD EPYC).", "r²SCAN+rVV10 single point, 2 runs (8 atoms): 12 s (168 k-points, light settings) and 16 s (36 k-points, spin-polarised) on 4 vCPUs.", "r²SCAN+rVV10 single point, 16 runs (spin-polarised): from 9 s (8 atoms, 168 k-points, light settings) to 1.9 min (16 atoms, 192 k-points) on 16 vCPUs, summing to 8.2 min.", "r²SCAN+rVV10 relaxation, 2 runs (spin-polarised, 5 steps): 38 s (8 atoms, 144 k-points) and 74 s (32 atoms, 36 k-points) on 16 vCPUs.", "r²SCAN+rVV10 single point, 2 runs (16 atoms, 96 k-points, spin-polarised, light settings): 29 to 33 s each on 16 vCPUs (AMD EPYC).", "r²SCAN+rVV10 single point with band energies (16 atoms, 192 k-points, bands at 157 k-points, spin-polarised): 52 s on 16 vCPUs (AMD EPYC).", "r²SCAN+rVV10 single point with density of states (16 atoms, 40 k-points, 320-point k-mesh for the density of states, spin-polarised): 45 s on 16 vCPUs (AMD EPYC).", "r²SCAN+rVV10+SOC single point with density of states (16 atoms, 40 k-points, 320-point k-mesh for the density of states): 83 s on 16 vCPUs (AMD EPYC).", "Together these used 3.8 vCPU-hours."]}}